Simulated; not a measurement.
{"formula": "TaCo6Ga5", "space_group": "Cmmm", "property": "a calculation that gave no result", "of": {"calculation": "magnetocrystalline anisotropy", "settings": {"functional": "r2SCAN", "self-consistent": false}}, "method": {"name": "magnetocrystalline anisotropy, for the crystal as relaxed in r²SCAN", "program": "dft"}, "notes": ["The remaining notes are on the crystal's structure and ground state.", "r²SCAN puts the magnetic metals Cr, Fe and Co too low in energy beside many of their compounds, so one that has been made can seem unstable, most of all where that element is among its competing phases.", "r²SCAN can give a metal moments that are too large, or that the real one lacks, and can choose the wrong order."], "structure": {"cell": {"a": 4.142, "b": 12.447, "c": 5.666}, "sites": [["Ta", "2a", 0, 0, 0], ["Co", "4l", 0, 0.5, 0.2568], ["Co", "8n", 0, 0.1681, 0.252], ["Ga", "2d", 0, 0, 0.5], ["Ga", "4i", 0, 0.3344, 0], ["Ga", "4j", 0, 0.3334, 0.5]], "relaxed_in": "r²SCAN", "starting_structure": "a calculated one from the Alexandria database"}, "ground_state": {"method": "r²SCAN", "program": "dft", "energy_above_hull_meV_per_atom": 22, "magnetic_order": "antiferromagnetic"}, "notes_on_the_results": {"notes": ["The anisotropy is not settled, since spin–orbit coupling cants the spins or mixes the levels too strongly for second variation to hold. Second variation gives K = 3.82 MJ/m³, which isn't given as a value. Spin–orbit coupling is added to the collinear state by second variation. In r²SCAN the spin moments within atomic spheres are Co1 ±0.96, Co2 ±0.96 μB. The finest k-mesh has 8,505 points, with 89 empty bands and a smearing of 0.1 eV."]}, "run_times": {"this_calculation": ["r²SCAN single point with force-theorem magnetic anisotropy, 3 runs (12 atoms, 315 k-points, spin-polarised): from 71 s to 15 min (8,505-point k-mesh for the non-self-consistent bands) on 16 vCPUs (AMD EPYC), summing to 21 min.", "pymatgen, Ewald sums of magnetic dipoles: 1 s on 4 vCPUs (AMD EPYC).", "Together these used 5.5 vCPU-hours."]}}